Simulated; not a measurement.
{"material": "A free film of tetragonal (P4₂/nmc) Hf0.5Zr0.5O2 with (112) faces, 8 layers of cations thick, at its crystal's own lattice, with 1 × (O replaced by 2 F) on each face of the cell", "series": ["A free film of tetragonal (P4₂/nmc) Hf0.5Zr0.5O2 with (112) faces, 8 layers of cations thick, at its crystal's own lattice, with both faces ended alike. What changes is the ending.", "A free film of a compound in the phase tetragonal (P4₂/nmc) with (112) faces, 8 layers of cations thick, at its crystal's own lattice, with 1 × (O replaced by 2 F) on each face of the cell. What changes is the compound.", "A free film of Hf0.5Zr0.5O2 with faces that come from the fluorite cube's {110}, 8 layers of cations thick, at its crystal's own lattice, with 1 × (O replaced by 2 F) on each face of the cell. What changes is the phase and its face.", "A free film of tetragonal (P4₂/nmc) Hf0.5Zr0.5O2 with (112) faces, 8 layers of cations thick, at its crystal's own lattice, with n × (O replaced by 2 F) on each face of the cell. What changes is the number n."], "method": "Plane-wave PAW DFT in VASP 6.6.1, with static nuclei and a 600 eV cutoff, on a neutral periodic film of Hf8Zr8O30F4 with 14 Å of vacuum and a dipole correction. It was cut from the crystal's r²SCAN+rVV10 structure (indexed on a cell of 3.580, 3.580 and 5.181 Å at 90.0°, 90.0° and 90.0°), with a face of 5.062 × 7.243 Å at 90.0°. Hf and Zr fill alternate planes, which cross the film. Energies are on a 2×1 k-mesh that is shifted off Γ. Levels are on a 2×2 one with Γ, which can miss a band's edge, and so are HSE06's energies, as differences from r²SCAN+rVV10's. One-shot HSE06 is HSE06's energy and levels on r²SCAN+rVV10's orbitals, without self-consistency. There is no vibrational energy, substrate or electrode. The learned potential PET-MAD, with an electrostatic term of ours, relaxed 429 arrangements of a face on 1 cut of the crystal, with the inside held, and then 54 whole films. It also relaxed 4 starts made from the forms that like films take at another thickness or strain, in a smaller cell or in a like compound, or from its own with Hf and Zr exchanged. This film comes from such a start. With steps from PET-MAD, r²SCAN+rVV10 relaxed 7 structures, and this is the lowest that keeps the phase. The others ended -0.36, -0.36, -0.76, -0.77, -0.77 and -0.77 eV from it. One that only DFT keeps may have little or no barrier against leaving its phase. No larger cell was searched, and no other phase unless this film or a like one fell into it. Every atom was free, with no symmetry. The other functionals' values are single points on that structure and on its crystal's. By our own marks, a film keeps its phase if at most a twentieth of its middle layers' bonds break, as few are new, and as vectors they lie within 0.3 Å of the crystal's on average, and keep 40% of the differences between their lengths. A bond that moves by over 1.2 Å counts as broken.", "known_errors": ["We have no measured energy for this sort of ending.", "The crystals' ionisation energies in HSE06, one-shot or self-consistent, against 9 from photoemission on oxides and GaN: 7% off on average (our mark is 10%), and 3 are too large in size; the changes between them are 71% off (mark 50%), and 24 of 27 go the right way. This missed our marks.", "A search with twice the effort, from another seed, found a lower form, by over 0.02 J/m², in 3 of 34 films with an ending or moved ions that keep their phase. The largest gain was 0.09 J/m², or 8% of their mean surface energy.", "The records give the forms so found, but a film with no such start may have missed as much.", "In PBEsol, Quantum ESPRESSO's energies for each area differ from VASP's by 1.1% on average, in 82 of our bare films.", "On average over the 306 of our bare Hf0.5Zr0.5O2 films that had both, one-shot HSE06 differs from self-consistent HSE06 by 0.2% in the energy for each area, +0.05 eV (+0.6%) in the ionisation energy and +0.13 eV (+2.4%) in the gap."], "doubts": ["Some of these results are doubtful; see the notes after them."], "thickness_at_the_crystal's_density_nm": 1.45, "r²SCAN+rVV10_phase": "Of the 96 bonds that its middle has as cut, it has broken 2, and it has made 0 new. As vectors they lie 0.21 Å from the crystal's, and have 101% of the differences between their lengths. The coordination there is 6.5. So it keeps its phase. It is only metastable, as another film that was found lies 0.77 eV a cell (48 meV per cation) lower in r²SCAN+rVV10, at the same lattice. Of the 96 bonds that that one's middle has as cut, it has broken 12, and it has made 0 new. As vectors they lie 0.50 Å from the crystal's, and have 120% of the differences between their lengths. The coordination there is 6.8. So it has left its phase, as it was cut. Of the compound's crystals that we calculated, each turned and strained to fit, the nearest to its middle is polar orthorhombic (Pca2₁), with the atoms a root-mean-square 0.10 Å off, and the next is tetragonal (P4₂/nmc), at 0.38 Å.", "energies": {"about": "The film's energy over that of its crystal and the gases, for the area of its two faces, so it's their mean. The cell takes up 4 HF and gives off 2 H2O, as free molecules at 0 K.", "surface_energy_J_per_m2": {"r²SCAN+rVV10": 0.536, "r²SCAN": 0.292, "PBEsol": 0.302, "LDA": 0.485, "one-shot HSE06": 0.202, "HSE06": 0.201, "spread_as_percent_of_the_main_value": 62}, "the_compound's_usual_phase": "monoclinic (P2₁/c)", "the_film's_energy_over_that_phase's_crystal_and_the_gases_meV_per_cation": {"r²SCAN+rVV10": 248.2, "r²SCAN": 197.7, "PBEsol": 193.0, "LDA": 223.5, "one-shot HSE06": 183.8, "HSE06": 182.4}, "its_own_crystal's_part_of_that_meV_per_cation": {"r²SCAN+rVV10": 94.9, "r²SCAN": 114.1, "PBEsol": 106.6, "LDA": 84.7, "one-shot HSE06": 125.9, "HSE06": 124.8}, "coverage": "2.73 × (O replaced by 2 F) per nm²", "energy_of_the_change_from_the_bare_film_eV": {"for": "each (O replaced by 2 F)", "r²SCAN+rVV10": -2.834, "r²SCAN": -2.821, "PBEsol": -2.552, "LDA": -2.632, "one-shot HSE06": -2.72, "HSE06": -2.728, "methods_agree_on_the_sign": "yes"}}, "r²SCAN+rVV10_stress": {"about": "The film's stress beyond its crystal's, as the mean of its two faces. It's positive where a face would shrink, and x is along the cell's first axis.", "surface_stress_N_per_m": {"xx": -1.8, "yy": 3.28, "xy": -0.89}}, "levels_eV": {"the_top's_vacuum_over_the_bottom's": {"r²SCAN+rVV10": 0.22, "r²SCAN": 0.22, "PBEsol": 0.2, "LDA": 0.21, "HSE06": 0.24}, "about_the_edges": "Against the vacuum beside each face. The film's own edges are its last filled and first empty levels, wherever in the film they lie. The crystal's edges are those of the bulk, placed by the mean potential at the middle layers' cations, so they leave out surface states and confinement.", "the_film's_own_edges": {"r²SCAN+rVV10": {"top": {"ionisation_energy": 8.62, "electron_affinity": 4.15}, "bottom": {"ionisation_energy": 8.4, "electron_affinity": 3.93}, "gap": 4.47}, "one-shot HSE06": {"top": {"ionisation_energy": 9.37, "electron_affinity": 3.63}, "bottom": {"ionisation_energy": 9.16, "electron_affinity": 3.41}, "gap": 5.75}, "HSE06": {"top": {"ionisation_energy": 9.44, "electron_affinity": 3.82}, "bottom": {"ionisation_energy": 9.2, "electron_affinity": 3.58}, "gap": 5.62}}, "the_crystal's_edges": {"r²SCAN+rVV10": {"top": {"ionisation_energy": 9.1, "electron_affinity": 4.28}, "bottom": {"ionisation_energy": 8.88, "electron_affinity": 4.06}, "gap": 4.82}, "one-shot HSE06": {"top": {"ionisation_energy": 9.8, "electron_affinity": 3.77}, "bottom": {"ionisation_energy": 9.59, "electron_affinity": 3.55}, "gap": 6.04}, "HSE06": {"top": {"ionisation_energy": 9.91, "electron_affinity": 3.96}, "bottom": {"ionisation_energy": 9.66, "electron_affinity": 3.72}, "gap": 5.94}}}, "r²SCAN+rVV10_structure": {"about": "Coordinations are Hoppe's effective ones, with their weighted bond lengths. An anion's charge is Bader's, with its hydrogens'. A face's anions are those down to 1.2 Å under its outer layer of cations.", "space_group_within_0.05_A": "P1", "its_cut_leaves_two_like_faces": true, "the_crystal": {"coordination": 6.7, "bond_A": 2.15, "bader_charge_e": 2.68, "anions": ["8 O on 4 cations at 2.22 Å, -1.34 e"]}, "layers_of_cations_from_the_top": {"coordination": [5.6, 6.1, 6.6, 6.4, 6.3, 6.8, 6.1, 5.6], "bond_A": [2.067, 2.112, 2.147, 2.134, 2.13, 2.159, 2.114, 2.071], "bader_charge_e": [2.68, 2.66, 2.68, 2.68, 2.67, 2.69, 2.66, 2.68]}, "spacings_between_them_A": [1.631, 1.935, 1.786, 1.849, 1.778, 1.911, 1.626], "their_changes_from_the_crystal's_percent": [-9.9, 6.9, -1.4, 2.1, -1.8, 5.5, -10.2], "each_face's_anions_and_any_foreign_ones_inside": {"top": ["2 F on 1 cation at 1.92 Å, -0.70 e", "3 O on 3 cations at 2.09 Å, -1.30 e"], "bottom": ["2 F on 1 cation at 1.93 Å, -0.71 e", "3 O on 3 cations at 2.10 Å, -1.30 e"]}, "cell_A": [[5.062, 0.0, 0.0], [0.0, 7.243, 0.0], [0.0, 0.0, 30.3]], "fractional_positions": {"F": "0.0431 0.3562 0.7696; 0.2201 0.7131 0.7377; 0.2553 0.1742 0.2630; 0.4500 0.5232 0.2304", "O": "0.7241 0.0804 0.7140; 0.2030 0.0736 0.7032; 0.7764 0.5801 0.6992; 0.2620 0.3768 0.6638; 0.2243 0.7943 0.6488; 0.7220 0.8647 0.6452; 0.7519 0.2973 0.6426; 0.2899 0.1118 0.5973; 0.7886 0.5878 0.5948; 0.2835 0.5419 0.5841; 0.8163 0.0627 0.5745; 0.2880 0.8403 0.5379; 0.7569 0.3527 0.5339; 0.7771 0.7858 0.5233; 0.2539 0.2957 0.5230; 0.2441 0.5931 0.4744; 0.7306 0.0911 0.4729; 0.7396 0.5350 0.4628; 0.2260 0.0364 0.4622; 0.6889 0.8230 0.4198; 0.2129 0.3349 0.4136; 0.7079 0.2938 0.4026; 0.2087 0.7777 0.4011; 0.7574 0.5810 0.3544; 0.7737 0.0273 0.3513; 0.2708 0.0898 0.3498; 0.2503 0.5030 0.3363; 0.7255 0.3083 0.2978; 0.2958 0.8080 0.2951; 0.7723 0.8029 0.2838", "Zr": "0.9650 0.3127 0.7092; 0.5249 0.5822 0.6463; 0.0136 0.8238 0.5881; 0.5121 0.0735 0.5310; 0.9921 0.3109 0.4707; 0.4875 0.5582 0.4089; 0.0190 0.7991 0.3409; 0.5341 0.0414 0.2948", "Hf": "0.9633 0.8463 0.7019; 0.4782 0.0910 0.6572; 0.0060 0.3247 0.5877; 0.5022 0.5748 0.5269; 0.9807 0.8103 0.4652; 0.4820 0.0597 0.4097; 0.9724 0.3024 0.3515; 0.5361 0.5711 0.2903"}}, "notes_on_the_results": {"doubts": ["Any faces with which it leaves its phase are passed over, so its faces needn't be those that it has at other thicknesses.", "No barrier towards the lower film was calculated, so this one may only rest on a shoulder on the way there.", "The bare film leaves this phase, so the energy of the change from it includes that, and is only rough. "]}, "run_times": ["a crystal's r²SCAN+rVV10 relaxation in VASP, with steps from PET-MAD, 5 runs (12 to 24 atoms): 246 to 776 s each on 16 vCPUs (AMD EPYC, Intel Xeon).", "a search of the faces with the learned potential PET-MAD, 5 runs (48 to 50 atoms): 258 to 405 s each on 16 vCPUs (AMD EPYC, Intel Xeon).", "a film's r²SCAN+rVV10 relaxation in VASP, with steps from PET-MAD, 24 runs (48 to 50 atoms): 244 to 2,304 s each on 16 vCPUs (AMD EPYC, Intel Xeon).", "relaxations with the learned potential PET-MAD, 6 runs (48 to 50 atoms): 39 to 135 s each on 8 vCPUs (AMD EPYC, Intel Xeon).", "a film's single points in VASP, in r²SCAN+rVV10, r²SCAN, PBEsol and the LDA, with Bader's charges by critic2, 2 runs (48 to 50 atoms): 567 to 1,067 s each on 16 vCPUs (AMD EPYC).", "a film's one-shot HSE06 single point in VASP, after one in r²SCAN+rVV10, 2 runs (48 to 50 atoms): 950 to 1,076 s each on 16 vCPUs (AMD EPYC, Intel Xeon).", "a film's HSE06 single point in VASP, after one in r²SCAN+rVV10, 2 runs (48 to 50 atoms): 4,397 to 5,500 s each on 32 vCPUs (AMD EPYC).", "a crystal's single points in VASP, in r²SCAN+rVV10, r²SCAN, PBEsol and the LDA, with Bader's charges by critic2 (12 atoms): 160 s on 8 vCPUs (Intel Xeon).", "a crystal's one-shot HSE06 single point in VASP, after one in r²SCAN+rVV10, 3 runs (12 atoms): 203 to 254 s each on 8 vCPUs (AMD EPYC).", "a crystal's HSE06 single point in VASP, after one in r²SCAN+rVV10, 3 runs (12 atoms): 899 to 1,123 s each on 32 vCPUs (AMD EPYC).", "a crystal's single points in VASP, in r²SCAN+rVV10, r²SCAN, PBEsol and the LDA, with Bader's charges by critic2, 2 runs (12 atoms): 192 to 322 s each on 16 vCPUs (AMD EPYC).", "a molecule's r²SCAN+rVV10 relaxation in VASP, and its single points in the other functionals, 2 runs (2 to 3 atoms): 457 to 496 s each on 16 vCPUs (AMD EPYC)."]}